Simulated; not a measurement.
{"formula": "Mn2SiS4", "space_group": "Pnma", "property": "effective masses", "method": {"name": "r²SCAN without spin–orbit coupling or phonons, as the bare bands' conductivity masses, averaged over each edge's carriers at 300 K", "program": "The DFT code and BoltzTraP2 26.3.1", "known_error": "We have no test on magnets, whose masses depend strongly on the functional."}, "notes": ["A carrier's mass is the harmonic mean over directions.", "The distance to the next band is the least at one k-point, among the states within 0.1 eV of the edge.", "The moments are held in their order, which a real crystal may have lost at 300 K. Another order, even of nearly the same energy, can halve or double a heavy mass.", "Values are capped at 50 mₑ. A heavier mass is only rough, and the interpolation's noise can make it far too light.", "The remaining notes are on the crystal's structure and ground state.", "r²SCAN can choose the wrong magnetic order, or give one to a crystal that really has none."], "caution": "Some of these results are doubtful; see the notes after them.", "structure": {"cell": {"a": 12.618, "b": 7.379, "c": 5.921}, "sites": [["Mn", "4a", 0, 0, 0], ["Mn", "4c", 0.2293, 0.25, 0.4904], ["Si", "4c", 0.4102, 0.25, 0.9074], ["S", "4c", 0.0663, 0.25, 0.7373], ["S", "4c", 0.4075, 0.25, 0.2629], ["S", "8d", 0.1669, 0.5225, 0.2538]], "relaxed_in": "r²SCAN", "starting_structure": "a measured one from the Crystallography Open Database"}, "values": {"electron_mass_mₑ": 1.1, "electron_masses_by_direction_mₑ": {"along b": 0.69, "along a": 1.3, "along c": 2.0}, "electron_density_of_states_mass_mₑ": 1.0, "effective_density_of_conduction_states_at_300_K_per_cm3": 2.7e+19, "conduction_bottom_at": "Γ", "distance_to_the_next_conduction_band_of_its_spin_eV": 0.21, "hole_mass_mₑ": 1.1, "hole_masses_by_direction_mₑ": {"along b": 0.51, "along c": 1.4, "along a": "over 50"}, "hole_density_of_states_mass_mₑ": 1.8, "effective_density_of_valence_states_at_300_K_per_cm3": 6e+19, "valence_top_at": "Γ", "distance_to_the_next_valence_band_of_its_spin_eV": 0.29}, "ground_state": {"method": "r²SCAN", "program": "dft", "energy_above_hull_meV_per_atom": 0, "magnetic_order": "antiferromagnetic"}, "notes_on_the_results": {"notes": ["Holes, whose edge lies at Γ: 0.51 mₑ along b, 1.37 along c and 100 along a, with a harmonic mean of 1.12. Their density-of-states mass, with all bands and valleys, is 1.78 mₑ. At the edge's own wavevector, the next band of its spin lies 0.46 eV lower. Among the states within 0.1 eV of the edge, that vertical distance falls to about 0.29 eV.", "The gap of these bands, 1.43 eV, is well under HSE06's, 2.52, so their edges may be other states than the real ones, or have other shapes.", "The remaining notes are on the crystal's structure and ground state.", "Without a U, the gap in r²SCAN of a compound with moments on an open d shell can be several times too narrow."]}, "run_times": {"this_property": ["r²SCAN single point with band energies, 5 runs (28 atoms, 105 k-points, spin-polarised): from 44 s (bands at 38 k-points) to 87 s (bands at 158 k-points) on 16 vCPUs (AMD EPYC), summing to 6.1 min.", "BoltzTraP2, band interpolation and Boltzmann transport (28 atoms, 12 bands, 370 irreducible k-points): 5 s on 4 vCPUs (AMD EPYC).", "Together these used 98 vCPU-minutes."]}}